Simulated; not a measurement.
{"formula": "Na3SbS4", "space_group": "P-42_1c", "property": "the optical frequencies, with the atoms that move in each", "method": {"name": "lattice dynamics at Γ, starting from the crystal as relaxed in optB86b-vdW", "program": "VASP 6.6.1", "run_in": "optB86b-vdW", "as_run": ["VASP calculated the vibrations at Γ from displacements in optB86b-vdW, for the relaxed crystal."], "in_general": "The harmonic frequencies at the zone centre of the primitive cell are calculated in the ground state's own method and magnetic order, for a metal or an insulator. They leave out the longitudinal shift, anharmonicity and the rest of the zone, so they can't show that a crystal is stable. Against 15 or more crystals' measurements, r²SCAN's and HSE06's highest frequency was typically 2 or 3% off, more if soft. Our DFT code gives the force constants, or VASP the forces on displaced atoms, from which our own scripts take them. The scripts impose the crystal's symmetry and the acoustic sum rule, and find the modes."}, "notes": ["VASP calculated the vibrations at Γ from displacements in optB86b-vdW, for the relaxed crystal."], "values": {"lowest_optical_vibration_at_Γ_in_cm⁻¹": 31, "highest_vibration_at_Γ_without_the_longitudinal_shift_in_cm⁻¹": 373}, "structure": {"cell": {"a": 7.104, "c": 7.247}, "sites": [["Na", "2a", 0, 0, 0], ["Na", "4d", 0, 0.5, 0.0632], ["Sb", "2b", 0, 0, 0.5], ["S", "8e", 0.1752, 0.2106, 0.3143]], "relaxed_in": "optB86b-vdW", "starting_structure": "a measured one from the Crystallography Open Database"}, "notes_on_the_results": {"notes": ["Optical vibrations at Γ in cm⁻¹, each with the element that has the largest share of its kinetic energy: 31 (×2, 60% Na), 65 (78% Na), 67 (×2, 75% Na), 77 (×2, 49% Sb), 78 (59% Sb), 78 (82% Na), 108 (×2, 60% S), 112 (×2, 72% S), 116 (59% S), 123 (80% S), 131 (×2, 75% Na), 134 (75% Na), 146 (58% Na), 147 (×2, 77% Na), 150 (58% S), 155 (×2, 44% Na), 155 (98% S), 157 (73% Na), 162 (64% S), 172 (91% S), 176 (84% S), 181 (×2, 88% Na), 187 (68% S), 188 (91% S), 195 (×2, 51% S), 204 (×2, 68% S), 340 (100% S), 344 (100% S), 361 (78% S), 362 (×2, 78% S), 372 (72% S), 373 (×2, 72% S). In a polar crystal these are the transverse frequencies.", "Each element's frequency in cm⁻¹, if one of its atoms moved in every primitive cell, all in step, with the other atoms held, as a root mean square over sites and directions: Na 136, Sb 200 and S 224. The root mean square of all the frequencies at Γ, with the three acoustic ones as zero, is 192 cm⁻¹."]}, "run_times": {"this_calculation": ["VASP, optB86b-vdW forces in one displaced cell for Γ phonons, 13 runs (16 atoms, 48 k-points): 2.3 to 4.5 min each on 16 vCPUs, summing to 43 min."]}}